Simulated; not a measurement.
{"formula": "LaAsSe", "space_group": "I4/mmm", "property": "electric field gradients and quadrupole couplings", "method": {"name": "r²SCAN+rVV10", "program": "dft", "known_error": "In our tests on 74 crystals, 83 quadrupole couplings of various elements lay typically 10% from the measured ones, and within 25% four times in five, though small ones can be far off."}, "notes": ["The gradients are for atoms at rest. Vzz is the tensor's principal value of largest size. A coupling is the size of eQVzz/h, for the isotope's tabulated quadrupole moment Q (Stone, IAEA, INDC(NDS)-0833, 2021)."], "caution": "Some of these results are doubtful; see the notes after them.", "structure": {"cell": {"a": 4.065, "c": 18.254}, "sites": [["La", "4e", 0, 0, 0.1401], ["As", "4c", 0, 0.5, 0], ["Se", "4e", 0, 0, 0.313]], "relaxed_in": "r²SCAN+rVV10", "starting_structure": "a calculated one from the Alexandria database"}, "values": {"sites": {"La": {"Vzz_1e21_V_per_m2": 4.85, "asymmetry": 0.0, "isotope": "139La", "quadrupole_coupling_size_MHz": 24.2, "highest_NQR_line_MHz": 5.18}, "As": {"Vzz_1e21_V_per_m2": -38.1, "asymmetry": 0.22, "Vzz_axis": "along c", "isotope": "75As", "quadrupole_coupling_size_MHz": 287, "highest_NQR_line_MHz": 144}, "Se": {"Vzz_1e21_V_per_m2": -2.24, "asymmetry": 0.0}}}, "ground_state": {"method": "r²SCAN+rVV10", "program": "dft", "energy_above_hull_meV_per_atom": 64, "magnetic_order": "none"}, "notes_on_the_results": {"notes": ["By Löwdin's projections, As's p orbital along the axis of Vzz holds 1.48 electrons, and the two across it 0.97 each on average. These counts move charge from anions to cations, so they compare only between sites with like neighbours, and to about 0.03 electron. In our tests such counts followed large changes of a gradient, but not always those of about 10%.", "At La and Se, a coarser mesh of k-points may change the gradient by up to a quarter, or by 0.04 × 10²¹ V/m² where it is small.", "The remaining notes are on the crystal's structure and ground state.", "The crystal lies 64 meV per atom above another structure of this formula, one built by analogy with a form of CeAsSe, in space group Pnma.", "The ground state's bands, in r²SCAN+rVV10, touch or overlap only slightly, and that functional can close a real gap."]}, "run_times": {"this_property": ["r²SCAN+rVV10 single point with electric field gradients, 2 runs (6 atoms): 10 s (1,600 k-points) and 16 s (2,700 k-points) on 16 vCPUs (Intel Xeon).", "r²SCAN+rVV10 single point (6 atoms, 576 k-points): 22 s on 4 vCPUs (Intel Xeon).", "Together these used 8.4 vCPU-minutes."]}}